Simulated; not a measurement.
{"formula": "NiPt3Al", "space_group": "Cmcm", "property": "plasma frequency and Fermi velocity", "method": {"name": "r²SCAN", "program": "The DFT code and BoltzTraP2 26.3.1", "known_error": "In our tests on 28 metals, its plasma frequencies missed the measured ones by 13% in the median and were mostly too high, most of all in the magnets Fe and FeSn, at 1.7 and 2.6 times the measured."}, "notes": ["BoltzTraP2 interpolated the bands from 4539 irreducible k-points. The sums over the Fermi surface are at 300 K, without spin–orbit coupling. The plasma frequency is Drude's, unscreened. All electrons are taken to have one mean free path λ, which isn't calculated. Correlations that make electrons heavier are left out.", "These are the figures of the magnetic order that is given, and can change much with that order.", "The remaining notes are on the crystal's structure and ground state.", "r²SCAN can give a metal moments that are too large, or that the real one lacks, and can choose the wrong order."], "structure": {"cell": {"a": 3.927, "b": 18.12, "c": 3.92}, "sites": [["Ni", "4c", 0, 0.1522, 0.25], ["Pt", "4c", 0, 0.559, 0.25], ["Pt", "4c", 0, 0.7497, 0.25], ["Pt", "4c", 0, 0.9432, 0.25], ["Al", "4c", 0, 0.3487, 0.25]], "relaxed_in": "r²SCAN", "starting_structure": "a calculated one from the Alexandria database"}, "values": {"plasma_frequency_eV": 4.86, "rms_fermi_velocity_1e5_m_per_s": 4.71, "resistivity_times_mean_free_path_1e-16_ohm_m2": 12.2, "lowest_plasma_frequency_eV": 3.97, "highest_plasma_frequency_eV": 5.29, "resistivity_times_mean_free_path_along_best_axis_1e-16_ohm_m2": 9.87, "resistivity_times_mean_free_path_along_worst_axis_1e-16_ohm_m2": 20.9, "spin_polarisation_of_current_percent": 55}, "ground_state": {"method": "r²SCAN", "program": "dft", "energy_above_hull_meV_per_atom": 10, "magnetic_order": "ferromagnetic"}, "notes_on_the_results": {"notes": ["The plasma frequency is 5.29 eV along a, 5.21 along c and 3.97 along b, with a root mean square of 4.86.", "The resistivity times λ is 9.87 × 10⁻¹⁶ Ω m² along c, 10.3 along a and 20.9 along b, with a harmonic mean of 12.2.", "The mean plasma frequency is 4.28 eV for the majority spin and 2.30 eV for the minority spin, which add in squares. In these sums the two spins have 0.18 and 0.39 states per eV and atom, with root-mean-square velocities of 7.30 and 2.70 × 10⁵ m/s. With one relaxation time, the current's spin polarisation is 55%, in favour of the majority spin."]}, "run_times": {"this_property": ["r²SCAN single point with band energies, 21 runs (10 atoms, 1,536 k-points, spin-polarised): from 35 s (bands at 108 k-points) to 77 s (bands at 320 k-points) on 16 vCPUs, summing to 19 min.", "BoltzTraP2, band interpolation and Boltzmann transport, 4 runs (10 atoms, 17 bands): from 24 s (258 irreducible k-points) to 44 s (1,758 irreducible k-points) on 4 vCPUs (AMD EPYC), summing to 2.0 min.", "BoltzTraP2, band interpolation and Boltzmann transport (10 atoms, 17 bands, 4,539 irreducible k-points): 80 s on 32 vCPUs (AMD EPYC).", "Together these used 5.8 vCPU-hours."]}}